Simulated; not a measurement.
{"formula": "CaMgGe", "space_group": "Pnma", "property": "point defect", "of": {"defect": "Mg vacancy"}, "method": {"name": "HSE06 supercell at one k-point, with the atoms held where r²SCAN left them after a search in PBEsol, and corrected for its size", "program": "VASP 6.6.1, with our DFT code for the band gap and the permittivities, and pydefect 0.10.1 for the correction", "known_error": "This sort of defect wasn't checked systematically, but donors' levels deeper than 0.1 eV were 0.3 eV from measured ones on average, and anion vacancies' 0.5 eV."}, "notes": ["Charges from +2 to −2 were calculated, in a supercell of 48 atoms whose images lie 11.2 Å apart. There, at one mean-value k-point, away from Γ, VASP relaxed 18 defect structures with PBEsol, and then, with r²SCAN, the best at each charge that the defect held. A relaxation stops, often at its first step in the second functional, once it is predicted to gain under 4 meV more in the first or 8 meV in the second, and that gain is counted. One that runs out of steps may have up to 50 meV left. The size correction (after Kumagai and Oba) uses a static permittivity of 24 to 28 by axis, from our DFT code's perturbation theory with r²SCAN. That functional gives this crystal a direct gap of only 0.28 eV, so the permittivity is a rough one, from a coarse k-mesh that avoids the points of high symmetry.", "At a charge of 0 or above, the vacancy's holes can bond the anions around it in many ways. So further starting structures brought those anions together, or moved one towards the empty site. The most promising new structures, if any, were also relaxed in r²SCAN, and count where it finds them clearly lower. A still lower one isn't ruled out.", "A shallow level's depth isn't the hybrid's own, since the model takes its mass and permittivity from the study in r²SCAN."], "caution": "Some of these results are doubtful; see the notes after them.", "structure": {"cell": {"a": 7.5, "b": 4.439, "c": 8.33}, "sites": [["Ca", "4c", 0.0197, 0.25, 0.1805], ["Mg", "4c", 0.1428, 0.25, 0.5634], ["Ge", "4c", 0.2691, 0.25, 0.8856]], "relaxed_in": "r²SCAN", "starting_structure": "a calculated one from the Materials Project"}, "values": {"host_band_gap_eV": 0.29, "stable_charges": [0, -1, -2], "transition_levels": [{"charges": "0/-1", "above_valence_band_eV": 0.0, "below_conduction_band_eV": 0.29, "kind": "shallow acceptor"}, {"charges": "-1/-2", "above_valence_band_eV": 0.02, "below_conduction_band_eV": 0.27, "kind": "shallow acceptor"}]}, "ground_state": {"method": "r²SCAN", "program": "our DFT code", "energy_above_hull_meV_per_atom": 0, "magnetic_order": "none"}, "notes_on_the_results": {"notes": ["VASP then ran HSE06 on two of the defect's structures and on the perfect cell, with the atoms held. Those are the states that were stable in r²SCAN or might become so, and the hybrid hasn't tested any other charge. The valence-band top is the perfect cell's highest level, moved by r²SCAN's step from its k-point to the true top, and the gap of 0.3 eV is HSE06's by our DFT code.", "As the Fermi level rises through the gap, the defect's charge goes from 0 to −1, then −2. (0/−1) is shallow: no deeper state of its hole was found, and a hydrogen-like model with a calculated band mass of 0.3 free-electron masses binds it by under 0.01 eV. (−1/−2) is shallow: no deeper state of its hole was found, and a hydrogen-like model with a calculated band mass of 0.3 free-electron masses binds it by roughly 0.024 eV. No positive state was found to be stable in the gap.", "Counting from the valence-band top, the study from r²SCAN's energies, in the same gap, has (0/−1) shallow, under 0.01 eV from the valence-band top by a hydrogen-like model; (−1/−2) shallow, about 0.024 eV from the valence-band top by a hydrogen-like model.", "At a charge of −2, its 4 nearest Ge (at first 2.75 to 2.85 Å away) move about 0.1 Å outwards, its 2 nearest Mg (at first 3.26 Å away) move about 0.05 Å inwards, and its 3 nearest Ca (at first 3.31 Å away) move about 0.2 Å inwards.", "In HSE06 some of the charge is in a band at a charge of −1, so that state is left out.", "These further numbers aren't settled. A state at a charge of −1 isn't counted, since some of the charge is in a band. If it is counted, then by HSE06's own states, at −1 and −2, (−1/−2) lies 0.06 eV above the valence-band top. The energy of so spread a hole depends on the cell. At its one k-point, the perfect crystal's highest filled level lies 0.35 eV below the valence-band top, and the hole gains up to 0.12 eV by exchange with itself.", "The remaining notes are on the crystal's structure and ground state.", "Learned potentials relaxed some other structures of this formula and put them higher, and DFT didn't calculate them, so one may still be lower.", "In r²SCAN, a gap as narrow as this crystal's is often half the real one, or less."]}, "run_times": {"this_property": ["Our DFT code, r²SCAN single point (12 atoms, 45 k-points): 7 s on 4 vCPUs (AMD EPYC).", "Our DFT code, HSE06 single point with band energies, 2 runs (12 atoms, 54 k-points, bands at 4 k-points): 96 s to 2.0 min each on 16 vCPUs (AMD EPYC).", "Our DFT code, r²SCAN single point with band energies (12 atoms, 72 k-points, bands at 4 k-points): 12 s on 4 vCPUs (AMD EPYC).", "Our DFT code, r²SCAN DFPT permittivity and Born charges with their ground state (12 atoms, 45 k-points): 3.3 min on 16 vCPUs (AMD EPYC).", "Our DFT code, r²SCAN DFPT Γ-point phonons with their ground state (12 atoms, 45 k-points): 9.2 min on 16 vCPUs (AMD EPYC).", "pydefect, finite-size charge corrections, 14 runs: 1 to 3 s each on 4 vCPUs, summing to 28 s.", "Its runs, timed or not, include those on the perfect crystal, and the semilocal search for the defect's structures."]}}